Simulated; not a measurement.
{"formula": "TaMoCo6", "space_group": "Pmm2", "property": "plasma frequency and Fermi velocity", "method": {"name": "r²SCAN", "program": "The DFT code and BoltzTraP2 26.3.1", "known_error": "In our tests on 28 metals, its plasma frequencies missed the measured ones by 13% in the median and were mostly too high, most of all in the magnets Fe and FeSn, at 1.7 and 2.6 times the measured."}, "notes": ["BoltzTraP2 interpolated the bands from 476 irreducible k-points. The sums over the Fermi surface are at 300 K, without spin–orbit coupling. The plasma frequency is Drude's, unscreened. All electrons are taken to have one mean free path λ, which isn't calculated. Correlations that make electrons heavier are left out.", "These are the figures of the magnetic order that is given, and can change much with that order.", "The remaining notes are on the crystal's structure and ground state.", "r²SCAN puts the magnetic metals Cr, Fe and Co too low in energy beside many of their compounds, so one that has been made can seem unstable, most of all where that element is among its competing phases.", "r²SCAN can give a metal moments that are too large, or that the real one lacks, and can choose the wrong order."], "caution": "The crystal's structure or ground state is in some doubt; see the notes after the results.", "values": {"plasma_frequency_eV": 2.57, "rms_fermi_velocity_1e5_m_per_s": 2.46, "resistivity_times_mean_free_path_1e-16_ohm_m2": 19.8, "lowest_plasma_frequency_eV": 1.79, "highest_plasma_frequency_eV": 3.33, "resistivity_times_mean_free_path_along_best_axis_1e-16_ohm_m2": 12.1, "resistivity_times_mean_free_path_along_worst_axis_1e-16_ohm_m2": 48.9}, "structure": {"cell": {"a": 4.169, "b": 5.056, "c": 4.591}, "sites": [["Ta", "1a", 0, 0, 0], ["Mo", "1d", 0.5, 0.5, 0.2578], ["Co", "1b", 0, 0.5, 0.9489], ["Co", "1c", 0.5, 0, 0.3212], ["Co", "2g", 0, 0.2639, 0.4797], ["Co", "2h", 0.5, 0.2446, 0.7803]], "relaxed_in": "r²SCAN", "starting_structure": "a calculated one from the Open Quantum Materials Database"}, "ground_state": {"method": "r²SCAN", "program": "dft", "energy_above_hull_meV_per_atom": 86, "magnetic_order": "antiferromagnetic"}, "notes_on_the_results": {"notes": ["The plasma frequency is 3.33 eV along b, 2.37 along a and 1.79 along c, with a root mean square of 2.57. On their own k-mesh, these sums have 0.50 states per eV and atom at the Fermi level.", "The resistivity times λ is 12.1 × 10⁻¹⁶ Ω m² along b, 20.6 along a and 48.9 along c, with a harmonic mean of 19.8.", "The remaining notes are on the crystal's structure and ground state.", "Another structure of this formula, one from the Materials Project in space group P-6m2, lies 13 meV per atom below the crystal."]}, "run_times": {"this_property": ["r²SCAN single point with band energies, 6 runs (16 atoms, 448 k-points, spin-polarised): from 51 s (bands at 180 k-points) to 3.4 min (bands at 320 k-points) on 16 vCPUs, summing to 13 min.", "BoltzTraP2, band interpolation and Boltzmann transport, 3 runs (16 atoms, 22 bands): from 7 s (80 irreducible k-points) to 8 s (180 irreducible k-points) on 4 vCPUs (AMD EPYC), summing to 22 s.", "Together these used 3.4 vCPU-hours."]}}